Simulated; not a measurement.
{"formula": "PuTcPH2", "space_group": "Cmcm", "property": "band gap", "method": {"name": "HSE06, without phonons or spin–orbit coupling", "program": "dft", "known_error": "In our tests HSE06 closed several narrow gaps, of up to 0.3 eV, and an optical one of 0.75 eV. A zero can also be false where the real crystal has a lower symmetry."}, "notes": ["The run keeps the crystal's symmetry, so it could miss a gap that needs orbitals or charges to order.", "The remaining notes are on the crystal's structure and ground state.", "A partly filled 5f shell has several states in r²SCAN, and a calculation can end in one that is up to 0.1 eV per atom above the lowest, with another gap and another ranking of the magnetic orders. In our tests, r²SCAN's volumes for metals with moments on plutonium ran from 6% too small to 10% too large.", "The ground state's moments on plutonium are the spins alone, without the orbital moments that spin–orbit coupling brings. The real moments on plutonium, and their order, may be quite different, and in many such metals they vanish.", "DFT can miss strong correlation in the 5f bands of plutonium, so the real states at the Fermi level may be quite different.", "r²SCAN can give a metal moments that are too large, or that the real one lacks, and can choose the wrong order."], "caution": "The crystal's structure or ground state is in some doubt; see the notes after the results.", "structure": {"cell": {"a": 3.821, "b": 10.458, "c": 5.909}, "sites": [["Pu", "4c", 0, 0.2918, 0.25], ["Tc", "4a", 0, 0, 0], ["P", "4c", 0, 0.575, 0.25], ["H", "8f", 0, 0.1644, 0.563]], "relaxed_in": "r²SCAN", "starting_structure": "a calculated one from the Alexandria database"}, "values": {"band_gap_eV": 0.0}, "ground_state": {"method": "r²SCAN", "program": "dft", "energy_above_hull_meV_per_atom": 30, "band_gap_eV": 0.0, "band_gap_with_spin_orbit_eV": 0.0, "magnetic_order": "ferromagnetic", "kind_of_order_is_decided_in_this_method": false}, "notes_on_the_results": {"notes": ["Neither spin has a gap at the Fermi level in HSE06.", "The remaining notes are on the crystal's structure and ground state.", "The magnetic order is undecided, since the lowest states are too close to rank with confidence.", "Spin–orbit coupling takes the ground state's density of states at the Fermi level from 0.47 to 0.65 per eV per atom. So large a change may come from a sharp peak, and is then unreliable."]}, "run_times": {"this_property": ["HSE06 single point with band energies (10 atoms, 144 k-points, bands at 11 k-points, spin-polarised): 11 min on 16 vCPUs (Intel Xeon).", "PBEsol+U single point, 3 runs (10 atoms, 32 k-points, spin-polarised): 15 to 78 s each on 4 vCPUs (Intel Xeon), summing to 1.9 min.", "PBEsol+U search for the lowest filling of the orbitals (10 atoms, 32 k-points, spin-polarised, light settings): 2.1 min on 4 vCPUs (Intel Xeon).", "HSE06 single point with band energies, with its SCF unconverged, 2 runs (10 atoms, 144 k-points, bands at 11 k-points, spin-polarised): 87 s to 2.4 min each on 16 vCPUs (Intel Xeon).", "Together these used 4.2 vCPU-hours."]}}